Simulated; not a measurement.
{"formula": "Y2IrZn", "space_group": "P2_1/m", "property": "relaxed structure and formation energy", "method": {"name": "r²SCAN", "program": "dft", "known_error": "On alloys and other crystals with few anions or none in our tests, it missed measured formation enthalpies by 0.05 eV per atom and volumes by 1.5% on average. Its competing phases and elements may have used one too. Put on one zero, their energies agreed within 0.13 meV per atom in nine of ten, but about one magnetic run in fifty ended in another state."}, "notes": ["A learned potential took the relaxation's first steps, and DFT finished it. No distortion of lower symmetry was looked for, except any that an order of spins or orbitals brings, so the crystal may be unstable against one.", "The values with spin–orbit coupling rest on a further run, with no atom moved. All the others leave it out.", "The hull is built from a list of measured and predicted phases of these elements, in the same method. Most of those were relaxed by a learned potential and then loosely by DFT, which in a few left the potential's cell as it was.", "In our tests the cohesive energies of 22 transition metals missed by 0.4 eV per atom on average, and a compound carries its elements' errors in proportion.", "The states at the Fermi level are averaged over about 0.1 eV.", "A label such as Y1 counts that element's sites, in the structure's order.", "The formation energy is relative to hcp Y (ferromagnetic in r²SCAN, unlike the real metal; the moments lower that metal by about 40 meV per Y atom), fcc Ir and hcp Zn."], "caution": "Some of these results are doubtful; see the notes after them.", "structure": {"cell": {"a": 5.668, "b": 4.338, "c": 7.774, "beta": 111.33}, "sites": [["Y", "2e", 0.2112, 0.25, 0.4387], ["Y", "2e", 0.23, 0.25, 0.9202], ["Ir", "2e", 0.6401, 0.25, 0.2828], ["Zn", "2e", 0.6538, 0.25, 0.7858]], "relaxed_in": "r²SCAN", "before_relaxation": {"source": "a calculated one from the Alexandria database", "space_group": "P2_1/m", "cell": {"a": 5.709, "b": 4.394, "c": 7.7, "beta": 110.88}, "sites": [["Y", "2e", 0.2099, 0.25, 0.4376], ["Y", "2e", 0.2297, 0.25, 0.9211], ["Ir", "2e", 0.6439, 0.25, 0.2842], ["Zn", "2e", 0.6564, 0.25, 0.7861]]}}, "values": {"formation_energy_eV_per_atom": -0.695, "energy_above_hull_meV_per_atom": 9, "cohesive_energy_eV_per_atom": 4.9, "band_gap_eV": 0.0, "states_at_fermi_level_per_eV_per_atom": 0.73, "unenhanced_sommerfeld_coefficient_mJ_per_K2_per_mol_of_atoms": 1.73, "density_g_per_cm3": 8.12, "volume_Å3_per_atom": 22.26, "magnetic_order": "none", "formation_energy_with_spin_orbit_eV_per_atom": -0.688, "band_gap_with_spin_orbit_eV": 0.0, "states_at_fermi_level_with_spin_orbit_per_eV_per_atom": 0.74, "dimensions_of_bonding": 3, "is_polar": false, "nearest_neighbours_Å": {"Ir–Zn": 2.67, "Y–Ir": 2.93, "Y–Zn": 2.94}, "neighbours": {"Y1": "3 Zn (1 at 2.94 and 2 at 3.05 Å), 4 Ir (2 at 2.96, 1 at 3.02 and 1 at 3.09 Å) and 7 Y at 3.61 to 3.75 Å", "Y2": "3 Ir at 2.93 Å, 4 Zn (1 at 2.95, 2 at 3.04 and 1 at 3.05 Å) and 5 Y (2 at 3.58, 2 at 3.70 and 1 at 3.71 Å)", "Ir": "2 Zn at 2.67 Å and 7 Y at 2.93 to 3.09 Å", "Zn": "2 Ir at 2.67 Å (109° apart) and 7 Y at 2.94 to 3.05 Å"}, "lowest_mixture_of_other_formulas": [{"formula": "Y5Ir3", "space_group": "P4/ncc", "share_of_atoms": 0.545, "formation_energy_eV_per_atom": -0.832, "structure_is_from": "the Materials Project"}, {"formula": "YZn2", "space_group": "Imma", "share_of_atoms": 0.341, "formation_energy_eV_per_atom": -0.453, "structure_is_by_analogy": true}, {"formula": "Y2Ir2Zn", "space_group": "Immm", "share_of_atoms": 0.114, "formation_energy_eV_per_atom": -0.843, "structure_is_from": "OQMD"}], "energy_above_that_mixture_meV_per_atom": 9}, "notes_on_the_results": {"notes": ["Learned potentials relaxed some other structures of this formula and put them higher, and DFT didn't calculate them, so one may still be lower. The nearest is in space group Fm-3m, and is estimated to lie about 20 meV per atom higher.", "The relaxed crystal is itself among the listed phases, one from Alexandria.", "No lower state came from starting with parallel or opposed spins."]}, "run_times": {"relaxation_and_ground_state": ["The learned potential PET-MAD, first guess at the structure, which DFT may not use (8 atoms): 13 s on 4 vCPUs (Intel Xeon).", "r²SCAN single point, 9 runs (8 atoms): from 13 s (200 k-points, light settings) to 52 s (200 k-points, spin-polarised, light settings) on 4 vCPUs (AMD EPYC), summing to 3.8 min.", "r²SCAN single point, 3 runs: from 9 s (16 atoms, 100 k-points, spin-polarised, light settings) to 16 s (8 atoms, 528 k-points) on 16 vCPUs (AMD EPYC), summing to 40 s.", "r²SCAN relaxation (8 atoms, 240 k-points, 6 steps): 16 s on 16 vCPUs (AMD EPYC).", "r²SCAN single point with band energies (8 atoms, 270 k-points, bands at 362 k-points): 14 s on 16 vCPUs (AMD EPYC).", "r²SCAN single point with density of states (8 atoms, 96 k-points, 768-point k-mesh for the density of states): 9 s on 16 vCPUs (AMD EPYC).", "r²SCAN+SOC single point with density of states (8 atoms, 96 k-points, 768-point k-mesh for the density of states): 29 s on 16 vCPUs (AMD EPYC).", "Together these used 45 vCPU-minutes."]}}